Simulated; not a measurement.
{"formula": "Lu3Cu4Ge4", "space_group": "Immm", "property": "electric field gradients and quadrupole couplings", "method": {"name": "r²SCAN", "program": "dft", "known_error": "In our tests on 74 crystals, 83 quadrupole couplings of various elements lay typically 10% from the measured ones, and within 25% four times in five, though small ones can be far off."}, "notes": ["The gradients are for atoms at rest. Vzz is the tensor's principal value of largest size. A coupling is the size of eQVzz/h, for the isotope's tabulated quadrupole moment Q (Stone, IAEA, INDC(NDS)-0833, 2021). A site's number counts its element's sites in the structure's order.", "Spin–orbit coupling is left out, which can move the gradients at and beside Lu. In our tests it moved some heavy elements' by next to nothing, and Bi's in Bi₂Se₃ by over half."], "values": {"sites": {"Lu1": {"Vzz_1e21_V_per_m2": 6.56, "asymmetry": 0.78, "isotope": "175Lu", "quadrupole_coupling_size_MHz": 553, "highest_NQR_line_MHz": 111}, "Lu2": {"Vzz_1e21_V_per_m2": 6.62, "asymmetry": 0.06, "isotope": "175Lu", "quadrupole_coupling_size_MHz": 559, "highest_NQR_line_MHz": 120}, "Cu": {"Vzz_1e21_V_per_m2": -1.72, "asymmetry": 0.72, "Vzz_axis": "at 53° to its shortest bond (to Ge)", "isotope": "63Cu", "quadrupole_coupling_size_MHz": 9.14, "highest_NQR_line_MHz": 4.95}, "Ge1": {"Vzz_1e21_V_per_m2": 8.17, "asymmetry": 0.37, "isotope": "73Ge", "quadrupole_coupling_size_MHz": 38.7, "highest_NQR_line_MHz": 6.38}, "Ge2": {"Vzz_1e21_V_per_m2": 7.43, "asymmetry": 0.6, "isotope": "73Ge", "quadrupole_coupling_size_MHz": 35.2, "highest_NQR_line_MHz": 5.69}}}, "structure": {"cell": {"a": 4.101, "b": 6.564, "c": 13.609}, "sites": [["Lu", "2a", 0, 0, 0], ["Lu", "4j", 0.5, 0, 0.371], ["Cu", "8l", 0, 0.3089, 0.3295], ["Ge", "4h", 0, 0.193, 0.5], ["Ge", "4i", 0, 0, 0.2168]], "relaxed_in": "r²SCAN", "starting_structure": "a calculated one from the Materials Project"}, "ground_state": {"method": "r²SCAN", "program": "dft", "energy_above_hull_meV_per_atom": 0, "magnetic_order": "none"}, "notes_on_the_results": {"notes": ["By Löwdin's projections, Cu's d orbitals hold 9.70 electrons, and dxy + dx²−y² − (dxz + dyz)/2 − dz² is +0.01, with z along the axis of Vzz. These counts move charge from anions to cations, so they compare only between sites with like neighbours, and to about 0.03 electron. A positive imbalance makes Vzz more positive, but uneven p orbitals, which aren't counted, often outweigh it.", "At Lu1, Lu2, Ge1 and Ge2, a coarser mesh of k-points may change the gradient by up to a quarter, or by 0.04 × 10²¹ V/m² where it is small."]}, "run_times": {"this_property": ["r²SCAN single point with electric field gradients (11 atoms, 1,080 k-points): 32 s on 16 vCPUs (AMD EPYC).", "r²SCAN single point with electric field gradients (11 atoms, 480 k-points): 41 s on 4 vCPUs (AMD EPYC).", "r²SCAN single point (11 atoms, 480 k-points): 63 s on 4 vCPUs (AMD EPYC).", "Together these used 15 vCPU-minutes."]}}